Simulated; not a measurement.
{"formula": "Hf2Zn3Ga3", "space_group": "Pmmm", "property": "electric field gradients and quadrupole couplings", "method": {"name": "r²SCAN", "program": "dft", "known_error": "In our tests on 74 crystals, 83 quadrupole couplings of various elements lay typically 10% from the measured ones, and within 25% four times in five, though small ones can be far off."}, "notes": ["The gradients are for atoms at rest. Vzz is the tensor's principal value of largest size. A coupling is the size of eQVzz/h, for the isotope's tabulated quadrupole moment Q (Stone, IAEA, INDC(NDS)-0833, 2021). A site's number counts its element's sites in the structure's order.", "Spin–orbit coupling is left out, which can move the gradients at and beside Hf. In our tests it moved some heavy elements' by next to nothing, and Bi's in Bi₂Se₃ by over half."], "caution": "Some of these results are doubtful; see the notes after them.", "values": {"sites": {"Hf": {"Vzz_1e21_V_per_m2": -1.1, "asymmetry": 0.56, "isotope": "177Hf", "quadrupole_coupling_size_MHz": 90.0, "highest_NQR_line_MHz": 18.7}, "Zn1": {"Vzz_1e21_V_per_m2": 4.6, "asymmetry": 0.22, "isotope": "67Zn", "quadrupole_coupling_size_MHz": 13.6, "highest_NQR_line_MHz": 4.04}, "Zn2": {"Vzz_1e21_V_per_m2": 4.74, "asymmetry": 0.28, "isotope": "67Zn", "quadrupole_coupling_size_MHz": 14.0, "highest_NQR_line_MHz": 4.13}, "Zn3": {"Vzz_1e21_V_per_m2": 5.52, "asymmetry": 0.11, "isotope": "67Zn", "quadrupole_coupling_size_MHz": 16.3, "highest_NQR_line_MHz": 4.87}, "Ga1": {"Vzz_1e21_V_per_m2": 10.6, "asymmetry": 0.47, "Vzz_axis": "along b", "isotope": "69Ga", "quadrupole_coupling_size_MHz": 44.0, "highest_NQR_line_MHz": 22.8}, "Ga2": {"Vzz_1e21_V_per_m2": 9.87, "asymmetry": 0.16, "Vzz_axis": "along c", "isotope": "69Ga", "quadrupole_coupling_size_MHz": 40.8, "highest_NQR_line_MHz": 20.5}}}, "structure": {"cell": {"a": 3.965, "b": 4.005, "c": 8.085}, "sites": [["Hf", "2q", 0, 0, 0.2541], ["Zn", "1b", 0.5, 0, 0], ["Zn", "1e", 0, 0.5, 0], ["Zn", "1g", 0, 0.5, 0.5], ["Ga", "1d", 0.5, 0, 0.5], ["Ga", "2t", 0.5, 0.5, 0.2409]], "relaxed_in": "r²SCAN", "starting_structure": "a calculated one, made by putting other elements into a structure from the Materials Project or the Crystallography Open Database and relaxing it with the learned potential PET-OMat"}, "ground_state": {"method": "r²SCAN", "program": "dft", "energy_above_hull_meV_per_atom": 0, "magnetic_order": "none"}, "notes_on_the_results": {"notes": ["By Löwdin's projections, Ga1's p orbital along the axis of Vzz holds 0.68 electrons, and the two across it 0.90 each on average; Ga2's p orbital along the axis of Vzz holds 0.79 electrons, and the two across it 0.95 each on average. These counts move charge from anions to cations, so they compare only between sites with like neighbours, and to about 0.03 electron. In our tests such counts followed large changes of a gradient, but not always those of about 10%.", "At Hf, Zn1, Zn2 and Zn3, a coarser mesh of k-points may change the gradient by up to a quarter, or by 0.04 × 10²¹ V/m² where it is small."]}, "run_times": {"this_property": ["r²SCAN single point with electric field gradients, 2 runs (8 atoms): 16 s (1,440 k-points) and 30 s (3,150 k-points) on 16 vCPUs (AMD EPYC).", "r²SCAN single point (8 atoms, 648 k-points): 40 s on 4 vCPUs (AMD EPYC).", "Together these used 15 vCPU-minutes."]}}